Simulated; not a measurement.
{"formula": "CaAlTaO5", "space_group": "C2/c", "property": "point defect", "of": {"defect": "Ti on Ta's site"}, "method": {"name": "HSE06 supercell at one k-point, with the atoms held where r²SCAN left them after a search in PBEsol, and corrected for its size", "program": "VASP 6.6.1, with our DFT code for the band gap and the permittivities, and pydefect 0.10.1 for the correction"}, "notes": ["Charges from +3 to −2 were calculated, in a supercell of 80 atoms whose images lie 10.3 Å apart. There, at one mean-value k-point, away from Γ, VASP relaxed 18 defect structures with PBEsol, and then, with r²SCAN, the best at each charge that the defect held. A relaxation stops, often at its first step in the second functional, once it is predicted to gain under 4 meV more in the first or 8 meV in the second, and that gain is counted. One that runs out of steps may have up to 50 meV left. The size correction (after Kumagai and Oba) uses a static permittivity of 12 to 55 by axis.", "Where Ti has a partly filled d or f shell, its levels are less sure, since its structures and spins come from semilocal functionals, and a hybrid too can misplace such a shell.", "This Ti has no valence electron left to give once the defect's charge is −1, so at +1 the further holes are on the host's atoms. Only the nearest neighbours are listed, so longer bonds may be left out.", "The remaining notes are on the crystal's structure and ground state.", "In a wide-gap oxide of Ti, V, Nb, Ta, Mo or W, the gap in r²SCAN is typically 0 to 15% below the measured edge of absorption, by our tests."], "caution": "Some of these results are doubtful; see the notes after them.", "values": {"host_band_gap_eV": 5.54, "stable_charges": [2, 1, -1, -2], "transition_levels": [{"charges": "+2/+1", "above_valence_band_eV": 0.99, "below_conduction_band_eV": 4.55}, {"charges": "+1/-1", "above_valence_band_eV": 1.3, "below_conduction_band_eV": 4.24}, {"charges": "-1/-2", "above_valence_band_eV": 4.96, "below_conduction_band_eV": 0.59}]}, "structure": {"cell": {"a": 6.719, "b": 8.939, "c": 7.368, "beta": 114.4}, "sites": [["Ca", "4e", 0, 0.3325, 0.25], ["Al", "4e", 0, 0.6835, 0.25], ["Ta", "4a", 0, 0, 0], ["O", "4e", 0, 0.0744, 0.25], ["O", "8f", 0.1037, 0.2038, 0.6128], ["O", "8f", 0.1913, 0.4419, 0.9127]], "relaxed_in": "r²SCAN", "starting_structure": "a calculated one from the Materials Project"}, "ground_state": {"method": "r²SCAN", "program": "our DFT code", "energy_above_hull_meV_per_atom": 7, "magnetic_order": "none"}, "notes_on_the_results": {"notes": ["VASP then ran HSE06 on five of the defect's structures and on the perfect cell, with the atoms held. Those are the states that were stable in r²SCAN or might become so, with any other spin that lay lowest in PBEsol but that neither of the two could hold, and the hybrid hasn't tested any other charge. The valence-band top is the perfect cell's highest level, moved by r²SCAN's step from its k-point to the true top, and the gap of 5.5 eV is HSE06's by our DFT code. These values leave out spin–orbit coupling, which narrows the ground state's gap by 0.05 eV.", "As the Fermi level rises through the gap, the defect's charge goes from +2 to +1, then −1, then −2. (+2/+1) lies 0.99 eV above the valence-band top and 4.55 eV below the conduction-band bottom. (+1/−1) lies 1.30 eV above the valence-band top and 4.24 eV below the conduction-band bottom. It takes more than one electron at once (negative U), and there the charge 0 lies 0.28 eV higher. (−1/−2) lies 4.96 eV above the valence-band top and 0.59 eV below the conduction-band bottom.", "Counting from the valence-band top, the study from r²SCAN's energies, in the same gap, has (+2/+1) at 0.96 eV; (+1/−1) at 1.19 eV; (−1/−2) at 5.20 eV.", "At a charge of −1, it has 6 O at 1.93 to 2.01 Å, where Ta had 6 O at 1.96 to 2.00 Å. At a charge of −2, with one unpaired electron and 89% of the atoms' spin on one Ti, it has 6 O at 1.97 to 2.09 Å, where Ta had 6 O at 1.96 to 2.00 Å. At a charge of +1, it has 6 O at 1.83 to 2.09 Å, where Ta had 6 O at 1.96 to 2.00 Å, and lies 0.3 Å off the site, and one O atom has moved 1.0 Å off its site, and two O have formed a bond of 1.50 Å. At a charge of +2, with one unpaired electron and 93% of the atoms' spin on two O, it has 5 O at 1.78 to 2.13 Å, where Ta had 6 O at 1.96 to 2.00 Å (of which 1 O is now 2.23 Å away), and lies 0.4 Å off the site, and one O atom has moved 1.1 Å off its site, and two O have formed a bond of 1.34 Å.", "At a charge of +2, HSE06 leaves a force of 1.0 eV/Å, net of any in the perfect cell, on an atom, so that state might gain up to some tenths of an eV by relaxing.", "In the study in r²SCAN, the last hole at a charge of +2 is bound hardly more deeply, if at all, than one that traps itself in the perfect crystal, which gains 1.01 eV with its self-interaction avoided. So it may belong or pass to the host, and that charge may not be stable. In the study in r²SCAN, the last electron at a charge of −2 is bound hardly more deeply, if at all, than one that traps itself in the perfect crystal, which gains 0.36 eV with its self-interaction avoided. So it may belong or pass to the host, and that charge may not be stable. In such a compound of Ta, HSE06's gap may be too wide as well as too narrow, and the levels' depths err with it."], "on_the_method": {"known_error": "Only two deep acceptors' levels were checked, which were 0.06 and 0.13 eV deeper than measured."}}, "run_times": {"this_property": ["Our DFT code, r²SCAN single point (16 atoms, 48 k-points): 11 s on 4 vCPUs (Intel Xeon Platinum 8488C).", "Our DFT code, HSE06 single point with band energies (16 atoms, 30 k-points, bands at 2 k-points): 37 s on 16 vCPUs (AMD EPYC).", "Our DFT code, r²SCAN single point with band energies (16 atoms, 96 k-points, bands at 4 k-points): 16 s on 4 vCPUs (AMD EPYC).", "Our DFT code, r²SCAN DFPT Γ-point phonons, permittivity and Born charges with their ground state (16 atoms, 48 k-points, further k-points of its own for the field's response): 32 s on 16 vCPUs (AMD EPYC).", "pydefect, finite-size charge corrections, 24 runs: 2 to 3 s each on 4 vCPUs (AMD EPYC), summing to 65 s.", "Its runs, timed or not, include those on the perfect crystal, and the semilocal search for the defect's structures."]}}